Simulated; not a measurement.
{"formula": "Ba3SrY2Sb2O12", "space_group": "R3", "property": "electronic permittivity and Born charges", "method": {"name": "HSE06 perturbation theory, with the ions held, on the structure from r²SCAN", "program": "dft", "known_error": "In our tests of HSE06 on 19 crystals without moments, the electronic permittivity was typically 2% from the measured one, and at worst 35% too low."}, "notes": ["The indices and the reflectance, at normal incidence, hold well below the gap and above the vibrations, and the polarisability is by Clausius and Mossotti's relation. A single permittivity is a mean over directions, and the single index and the reflectance follow from the mean electronic permittivity. The principal indices are listed lowest first, and the birefringence is their spread.", "Tensors have x along a and y in the plane of a and b, and a Born tensor is that of the atom at its site's listed position, with a row for each direction of the field. An element's sites are numbered in the structure's order.", "The structure's stability wasn't tested in HSE06.", "The values leave out spin–orbit coupling.", "The remaining notes are on the crystal's structure and ground state.", "The gap in r²SCAN is typically 20 to 30% too narrow, by our tests."], "structure": {"cell": {"a": 5.944, "c": 28.988}, "sites": [["Ba", "3a", 0, 0, 0], ["Ba", "3a", 0, 0, 0.2497], ["Ba", "3a", 0, 0, 0.4997], ["Sr", "3a", 0, 0, 0.7484], ["Y", "3a", 0, 0, 0.3754], ["Y", "3a", 0, 0, 0.874], ["Sb", "3a", 0, 0, 0.1241], ["Sb", "3a", 0, 0, 0.6252], ["O", "9b", 0.0187, 0.5349, 0.2522], ["O", "9b", 0.0213, 0.5629, 0.7515], ["O", "9b", 0.1404, 0.3517, 0.8301], ["O", "9b", 0.1499, 0.3545, 0.3319]], "relaxed_in": "r²SCAN", "starting_structure": "a calculated one from the Materials Project"}, "values": {"electronic_permittivity": 3.75, "refractive_index": 1.94, "principal_refractive_indices": [1.929, 1.939, 1.939], "birefringence": 0.01, "reflectance_below_the_gap": 0.102, "electronic_polarisability_Å3_per_formula_unit": 33.7, "electronic_permittivity_tensor": [[3.76, 0, 0], [0, 3.76, 0], [0, 0, 3.72]], "born_charges_e": [{"site": "Ba1", "mean": 2.71, "tensor": [[2.72, -0.01, 0], [0.01, 2.72, 0], [0, 0, 2.67]]}, {"site": "Ba2", "mean": 2.7, "tensor": [[2.74, 0, 0], [0, 2.74, 0], [0, 0, 2.6]]}, {"site": "Ba3", "mean": 2.7, "tensor": [[2.74, 0, 0], [0, 2.74, 0], [0, 0, 2.62]]}, {"site": "Sr", "mean": 2.56, "tensor": [[2.56, -0.01, 0], [0.01, 2.56, 0], [0, 0, 2.58]]}, {"site": "Y1", "mean": 4.15, "tensor": [[4.17, 0.17, 0], [-0.17, 4.17, 0], [0, 0, 4.13]]}, {"site": "Y2", "mean": 4.16, "tensor": [[4.21, 0.1, 0], [-0.1, 4.21, 0], [0, 0, 4.06]]}, {"site": "Sb1", "mean": 4.91, "tensor": [[4.86, -0.1, 0], [0.1, 4.86, 0], [0, 0, 5.01]]}, {"site": "Sb2", "mean": 4.88, "tensor": [[4.92, -0.03, 0], [0.03, 4.92, 0], [0, 0, 4.8]]}, {"site": "O1", "mean": -2.41, "tensor": [[-2.65, -0.36, -0.56], [-0.35, -2.2, -0.3], [-0.54, -0.31, -2.37]]}, {"site": "O2", "mean": -2.38, "tensor": [[-2.63, -0.45, -0.54], [-0.42, -2.07, -0.28], [-0.56, -0.32, -2.44]]}, {"site": "O3", "mean": -2.4, "tensor": [[-2.03, -0.05, 0.04], [-0.01, -2.83, 0.68], [0, 0.71, -2.35]]}, {"site": "O4", "mean": -2.4, "tensor": [[-2.01, -0.02, 0.01], [-0.01, -2.85, 0.69], [0, 0.68, -2.33]]}]}, "ground_state": {"method": "r²SCAN", "program": "dft", "energy_above_hull_meV_per_atom": 9, "magnetic_order": "none"}, "notes_on_the_results": {"notes": ["The remaining notes are on the crystal's structure and ground state.", "The crystal's relaxation began in space group P1 with 20 atoms in the primitive cell, and ended within 0.03 Å of the higher symmetry of space group R3."]}, "run_times": {"this_property": ["HSE06 single point (20 atoms, 12 k-points): 18 s on 16 vCPUs (AMD EPYC).", "HSE06 DFPT permittivity and Born charges with their ground state (20 atoms, 12 k-points, further k-points of its own for the field's response): 2.0 min on 16 vCPUs (AMD EPYC).", "Together these used 37 vCPU-minutes."]}}